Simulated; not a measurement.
{"formula": "ZrNbAg2Ge4", "space_group": "P4mm", "property": "plasma frequency and Fermi velocity", "method": {"name": "r²SCAN", "program": "The DFT code and BoltzTraP2 26.3.1", "known_error": "In our tests on 28 metals, its plasma frequencies missed the measured ones by 13% in the median and were mostly too high, most of all in the magnets Fe and FeSn, at 1.7 and 2.6 times the measured."}, "notes": ["BoltzTraP2 interpolated the bands from 360 irreducible k-points. The sums over the Fermi surface are at 300 K, without spin–orbit coupling. The plasma frequency is Drude's, unscreened. All electrons are taken to have one mean free path λ, which isn't calculated. Correlations that make electrons heavier are left out."], "structure": {"cell": {"a": 3.794, "c": 9.682}, "sites": [["Zr", "1a", 0, 0, 0], ["Nb", "1b", 0.5, 0.5, 0.4354], ["Ag", "2c", 0.5, 0, 0.7162], ["Ge", "1a", 0, 0, 0.5121], ["Ge", "1b", 0.5, 0.5, 0.9224], ["Ge", "2c", 0.5, 0, 0.2256]], "relaxed_in": "r²SCAN", "starting_structure": "a calculated one from the Open Quantum Materials Database"}, "values": {"plasma_frequency_eV": 3.18, "rms_fermi_velocity_1e5_m_per_s": 5.2, "resistivity_times_mean_free_path_1e-16_ohm_m2": 27.5, "lowest_plasma_frequency_eV": 2.16, "highest_plasma_frequency_eV": 3.58, "resistivity_times_mean_free_path_along_best_axis_1e-16_ohm_m2": 21.9, "resistivity_times_mean_free_path_along_worst_axis_1e-16_ohm_m2": 56.1}, "ground_state": {"method": "r²SCAN", "program": "dft", "energy_above_hull_meV_per_atom": 104, "magnetic_order": "none"}, "notes_on_the_results": {"notes": ["The plasma frequency is 3.58 eV in the ab plane and 2.16 along c, with a root mean square of 3.18. On their own k-mesh, these sums have 0.25 states per eV and atom at the Fermi level.", "The resistivity times λ is 21.9 × 10⁻¹⁶ Ω m² in the ab plane and 56.1 along c, with a harmonic mean of 27.5."]}, "run_times": {"this_property": ["r²SCAN single point with band energies, 2 runs (8 atoms, 324 k-points): 34 s (bands at 72 k-points) and 47 s (bands at 147 k-points) on 4 vCPUs (Intel Xeon).", "r²SCAN single point with band energies, 3 runs (8 atoms, 324 k-points): from 11 s to 17 s (both of those: bands at 320 k-points) on 16 vCPUs (AMD EPYC), summing to 42 s.", "BoltzTraP2, band interpolation and Boltzmann transport, 3 runs (8 atoms, 4 bands): from 3 s (72 irreducible k-points) to 3 s (360 irreducible k-points) on 4 vCPUs (AMD EPYC), summing to 9 s.", "Together these used 17 vCPU-minutes."]}}